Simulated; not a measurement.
{"formula": "Gd2Si2O7", "space_group": "P4_12_12", "property": "electric field gradients and quadrupole couplings", "method": {"name": "r²SCAN", "program": "dft", "known_error": "In our tests on 74 crystals, none a known magnet or with a U, 83 quadrupole couplings lay typically 10% from the measured ones, but small ones can be far off, and in four salts with nearly degenerate d orbitals Fe's Mössbauer splittings were mostly 1.6 to 3 times too large."}, "notes": ["The gradients are for atoms at rest. Vzz is the tensor's principal value of largest size. A coupling is the size of eQVzz/h, for the isotope's tabulated quadrupole moment Q (Stone, IAEA, INDC(NDS)-0833, 2021). A site's number counts its element's sites in the structure's order.", "Spin–orbit coupling is left out, which can move the gradients at and beside Gd. In our tests it moved some heavy elements' by next to nothing, and Bi's in Bi₂Se₃ by over half.", "The gradient at Gd is less sure than the known error says: in our tests on three metals, Gd's was 0.4 to 1.6 times the measured one.", "The gradients are those of the magnetic state, whose order, uneven filling of the orbitals or slight distortion can give a site a gradient or an asymmetry that the structure's symmetry forbids. Where it makes a site's atoms differ, the largest is given. An NQR line leaves out the hyperfine field of that order, which would split it.", "The remaining notes are on the crystal's structure and ground state.", "The gap in r²SCAN is typically 20 to 30% too narrow, by our tests.", "r²SCAN can choose the wrong magnetic order, or give one to a crystal that really has none."], "caution": "The crystal's structure or ground state is in some doubt; see the notes after the results.", "values": {"sites": {"Gd": {"Vzz_1e21_V_per_m2": -17.8, "asymmetry": 0.8, "isotope": "155Gd", "quadrupole_coupling_size_MHz": 547, "highest_NQR_line_MHz": 301}, "Si": {"Vzz_1e21_V_per_m2": -3.03, "asymmetry": 0.79}, "O1": {"Vzz_1e21_V_per_m2": 9.12, "asymmetry": 0.05, "Vzz_axis": "at 21° to its shortest bond (to Si)", "isotope": "17O", "quadrupole_coupling_size_MHz": 5.64, "highest_NQR_line_MHz": 1.69}, "O2": {"Vzz_1e21_V_per_m2": 4.75, "asymmetry": 0.46, "Vzz_axis": "at 14° to its shortest bond (to Si)", "isotope": "17O", "quadrupole_coupling_size_MHz": 2.94, "highest_NQR_line_MHz": 0.85}, "O3": {"Vzz_1e21_V_per_m2": 5.16, "asymmetry": 0.14, "Vzz_axis": "at 16° to its shortest bond (to Si)", "isotope": "17O", "quadrupole_coupling_size_MHz": 3.19, "highest_NQR_line_MHz": 0.954}, "O4": {"Vzz_1e21_V_per_m2": 5.62, "asymmetry": 0.07, "Vzz_axis": "towards a neighbouring Si", "isotope": "17O", "quadrupole_coupling_size_MHz": 3.48, "highest_NQR_line_MHz": 1.04}}}, "structure": {"cell": {"a": 6.729, "c": 12.237}, "sites": [["Gd", "8b", 0.1208, 0.3471, 0.1169], ["Si", "8b", 0.0966, 0.1561, 0.6252], ["O", "4a", 0.8152, 0.8152, 0], ["O", "8b", 0.0211, 0.0661, 0.8784], ["O", "8b", 0.0497, 0.6653, 0.1731], ["O", "8b", 0.1385, 0.2957, 0.3007]], "relaxed_in": "r²SCAN", "starting_structure": "a calculated one from the Open Quantum Materials Database"}, "ground_state": {"method": "r²SCAN", "program": "dft", "energy_above_hull_meV_per_atom": 12, "magnetic_order": "antiferromagnetic", "kind_of_order_is_decided_in_this_method": false}, "notes_on_the_results": {"notes": ["By Löwdin's projections, O1's p orbital along the axis of Vzz holds 1.58 electrons, and the two across it 1.81 each on average; O3's p orbital along the axis of Vzz holds 1.62 electrons, and the two across it 1.74 each on average; O4's p orbital along the axis of Vzz holds 1.61 electrons, and the two across it 1.75 each on average. These counts move charge from anions to cations, so they compare only between sites with like neighbours, and to about 0.03 electron. In our tests such counts followed large changes of a gradient, but not always those of about 10%.", "The remaining notes are on the crystal's structure and ground state.", "The crystal lies 12 meV per atom above another structure of this formula, a measured one (COD 8103805) in space group P-1.", "The magnetic order is undecided, since the lowest states are too close to rank with confidence."]}, "run_times": {"this_property": ["r²SCAN single point with electric field gradients (44 atoms, 64 k-points, spin-polarised): 97 s on 16 vCPUs (AMD EPYC).", "r²SCAN single point (44 atoms, 64 k-points, spin-polarised): 2.3 min on 16 vCPUs (AMD EPYC).", "Together these used 63 vCPU-minutes."]}}